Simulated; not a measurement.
{"formula": "LiCaAlF6", "space_group": "P-31c", "property": "spin–orbit splittings at the band edges", "method": {"name": "r²SCAN with spin–orbit coupling", "program": "dft", "known_error": "In our tests on 11 semiconductors with no atom heavier than tellurium, r²SCAN's split-off energies were typically 5% under the measured ones (in Carrier and Wei, arXiv:cond-mat/0403409), while its gaps are usually too narrow, and its spin splittings have had only one test against measurement (Sakano et al., arXiv:1205.3005)."}, "notes": ["The bands, and so the gap, were made self-consistent with spin–orbit coupling, with no atom moved.", "The crystal has an inversion, which with time reversal keeps every level twofold, so no band's spins are split.", "Coordinates of k are in the reciprocal axes of the conventional cell.", "The remaining notes are on the crystal's structure and ground state.", "The gap of a halide in r²SCAN is typically 25 to 35% too narrow, by our tests."], "structure": {"cell": {"a": 4.987, "c": 9.653}, "sites": [["Li", "2c", "1/3", "2/3", 0.25], ["Ca", "2b", 0, 0, 0], ["Al", "2d", "2/3", "1/3", 0.25], ["F", "12i", 0.0284, 0.3755, 0.6434]], "relaxed_in": "r²SCAN", "starting_structure": "a measured one from the Crystallography Open Database"}, "values": {"r²SCAN_gap_without_the_coupling_eV": 8.81, "r²SCAN_gap_with_the_coupling_eV": 8.81, "valence_top_at": "near k = (0.21, 0.21, 0.04)", "conduction_bottom_at": "Γ", "valence_spin_splitting_meV": 0, "valence_spin_splitting_coefficient_α_eV_Å": 0, "conduction_spin_splitting_meV": 0, "conduction_spin_splitting_coefficient_α_eV_Å": 0}, "measured": ["The measured band gap is 12.65 eV, between 10 and 300 K, from reflection and excitation spectra, on a high-purity crystal, taken here to be of the form with space group P-31c (Kirm et al., 2005).", "A measured gap includes the effects of vibrations and of spin–orbit coupling, which usually narrow it, and an optical one is lower again by the exciton's binding. Where the gap is indirect, a value that isn't said to be direct or indirect may be the lowest direct gap.", "Measured: optical gap 10.7 eV (optical absorption edge)."], "ground_state": {"method": "r²SCAN", "program": "dft", "energy_above_hull_meV_per_atom": 0, "magnetic_order": "none"}, "notes_on_the_results": {"notes": ["Without the coupling, neither edge is a threefold level that lies clear of the other bands, so no split-off energy is given."]}, "run_times": {"this_property": ["r²SCAN+SOC single point with band energies (18 atoms, 48 k-points, with a search for the band edges over many further k-points): 13 s on 16 vCPUs (AMD EPYC)."]}}